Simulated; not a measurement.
{"formula": "Ti4Mo3Ga", "space_group": "Pmmm", "property": "orbital make-up of the electronic states", "method": {"name": "r²SCAN, with Löwdin's projections of the states", "program": "our DFT code", "known_error": "In our tests on 61 crystals, our DFT code and VASP agreed within 0.05 eV on a centre and 1 point on a share nine times in ten, but another choice of orbitals often changes a share by 10 to 60% of itself, and typically moves a centre by 0.1 eV, or by 0.3 for an early metal's d and 0.7 for a metal's p."}, "notes": ["Our DFT code projects the states on free atoms' orbitals, made orthogonal by Löwdin's method, and our own script averages over energy, so counts and shares are approximate.", "A shell's centre is the mean energy of the middle 80% of its filled states, over all its element's atoms, and its marks are the means around their 10% and 90% points. Its count includes its share of the bonds, so a formally empty shell has one too.", "Energies are from the Fermi level, and states are counted down to −17 eV. A shell may have gaps between its marks, so its centre is a mean and needn't be a level. Weight in a distant band can pull a mark far out, and the centre too.", "Densities of states are of both spins, and are converged to about 5%, except beside narrow peaks and in dips. Those at the Fermi level are averaged over about 0.1 eV, so beside a steep edge they take in its tail.", "The rest of the states lies in shells that aren't named, such as most elements' outer s, or in no orbital, as between the atoms. Most metals' empty p shells aren't projected on, so their neighbours' counts and shares take in part of that weight."], "values": {"filled_shells": {"Ti 3d": {"electrons_per_atom": 2.8, "centre_eV": -1.52, "lower_mark_eV": -3.3, "upper_mark_eV": -0.3}, "Mo 4d": {"electrons_per_atom": 5.5, "centre_eV": -1.7, "lower_mark_eV": -3.2, "upper_mark_eV": -0.4}, "Ga 4s": {"electrons_per_atom": 1.2, "centre_eV": -6.8, "lower_mark_eV": -8.2, "upper_mark_eV": -3.2}, "Ga 4p": {"electrons_per_atom": 2.6, "centre_eV": -2.52, "lower_mark_eV": -4.9, "upper_mark_eV": -0.6}}, "states_at_the_fermi_level_per_eV_per_atom": 0.92, "mean_states_per_eV_per_atom_in_ranges_from_the_fermi_level": {"−1.5 to 0 eV": 1.33, "−0.3 to 0 eV": 1.09, "0 to 0.3 eV": 0.83, "0 to 1.5 eV": 0.62}, "shares_at_the_fermi_level_percent": {"Ti 3d": 43, "Mo 4d": 41, "Ga 4p": 4, "the rest": 12}, "states_at_the_fermi_level_per_eV_per_atom_of_its_element": {"Ti 3d": 0.79, "Mo 4d": 1.01, "Ga 4s": 0.032, "Ga 4p": 0.28}}, "structure": {"cell": {"a": 3.223, "b": 4.512, "c": 8.645}, "sites": [["Ti", "1a", 0, 0, 0], ["Ti", "1c", 0, 0, 0.5], ["Ti", "2r", 0, 0.5, 0.2384], ["Mo", "1f", 0.5, 0.5, 0], ["Mo", "2s", 0.5, 0, 0.2572], ["Ga", "1h", 0.5, 0.5, 0.5]], "relaxed_in": "r²SCAN", "starting_structure": "a calculated one from the Alexandria database"}, "ground_state": {"method": "r²SCAN", "program": "our DFT code", "energy_above_hull_meV_per_atom": 58, "magnetic_order": "none"}, "notes_on_the_results": {"notes": ["Within 1.5 eV of the Fermi level the density of states, per eV and atom and averaged over about 0.1 eV, is highest (1.54) at −0.80 eV. It stays above half of that from −2.03 to +0.47 eV, which reaches beyond those 1.5 eV. Within 1.5 eV of the Fermi level it is lowest (0.38) at +0.95 eV."]}, "run_times": {"this_property": ["Our DFT code, r²SCAN single point with density of states (8 atoms, 352 k-points, 2,400-point k-mesh for the density of states): 23 s on 16 vCPUs (AMD EPYC)."]}}